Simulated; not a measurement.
{"formula": "Ti2Co3Ga2", "space_group": "R-3m", "property": "electric field gradients and quadrupole couplings", "method": {"name": "r²SCAN", "program": "dft", "known_error": "In our tests on 74 crystals, none a known magnet or with a U, 83 quadrupole couplings lay typically 10% from the measured ones, but small ones can be far off, and in four salts with nearly degenerate d orbitals Fe's Mössbauer splittings were mostly 1.6 to 3 times too large."}, "notes": ["The gradients are for atoms at rest. Vzz is the tensor's principal value of largest size. A coupling is the size of eQVzz/h, for the isotope's tabulated quadrupole moment Q (Stone, IAEA, INDC(NDS)-0833, 2021). A site's number counts its element's sites in the structure's order.", "The gradients are those of the magnetic state, whose order, uneven filling of the orbitals or slight distortion can give a site a gradient or an asymmetry that the structure's symmetry forbids. Where it makes a site's atoms differ, the largest is given. An NQR line leaves out the hyperfine field of that order, which would split it.", "The remaining notes are on the crystal's structure and ground state.", "r²SCAN puts the magnetic metals Cr, Fe and Co too low in energy beside many of their compounds, so one that has been made can seem unstable, most of all where that element is among its competing phases.", "r²SCAN can give a metal moments that are too large, or that the real one lacks, and can choose the wrong order."], "caution": "Some of these results are doubtful; see the notes after them.", "structure": {"cell": {"a": 4.135, "c": 19.005}, "sites": [["Ti", "6c", 0, 0, 0.3843], ["Co", "3a", 0, 0, 0], ["Co", "6c", 0, 0, 0.2568], ["Ga", "6c", 0, 0, 0.1295]], "relaxed_in": "r²SCAN", "starting_structure": "a calculated one from the Alexandria database"}, "values": {"sites": {"Ti": {"Vzz_1e21_V_per_m2": 5.58, "asymmetry": 0.0, "isotope": "49Ti", "quadrupole_coupling_size_MHz": 33.3, "highest_NQR_line_MHz": 7.14}, "Co1": {"Vzz_1e21_V_per_m2": 0.4, "asymmetry": 0.0, "isotope": "59Co", "quadrupole_coupling_size_MHz": 4.02, "highest_NQR_line_MHz": 0.862}, "Co2": {"Vzz_1e21_V_per_m2": 3.39, "asymmetry": 0.0, "isotope": "59Co", "quadrupole_coupling_size_MHz": 34.5, "highest_NQR_line_MHz": 7.38}, "Ga": {"Vzz_1e21_V_per_m2": -5.34, "asymmetry": 0.0, "Vzz_axis": "along c (towards a neighbouring Co)", "isotope": "69Ga", "quadrupole_coupling_size_MHz": 22.1, "highest_NQR_line_MHz": 11.0}}}, "ground_state": {"method": "r²SCAN", "program": "dft", "energy_above_hull_meV_per_atom": 161, "magnetic_order": "antiferromagnetic"}, "notes_on_the_results": {"notes": ["By Löwdin's projections, Ga's p orbital along the axis of Vzz holds 0.91 electrons, and the two across it 0.81 each on average. These counts move charge from anions to cations, so they compare only between sites with like neighbours, and to about 0.03 electron. In our tests an imbalance of under 0.2 electron followed the gradient poorly.", "At Ti, Co1 and Co2, a coarser mesh of k-points may change the gradient by up to a quarter, or by 0.04 × 10²¹ V/m² where it is small."]}, "run_times": {"this_property": ["r²SCAN single point with electric field gradients, 2 runs (14 atoms, spin-polarised): 18 s (675 k-points) and 30 s (1,024 k-points) on 16 vCPUs (AMD EPYC).", "r²SCAN single point (14 atoms, 675 k-points, spin-polarised): 24 s on 16 vCPUs (AMD EPYC).", "Together these used 19 vCPU-minutes."]}}